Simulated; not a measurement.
{"formula": "SrIr2As2", "space_group": "I4/mmm", "property": "relaxed structure and formation energy", "method": {"name": "r²SCAN", "program": "our DFT code", "known_error": "On compounds other than oxides and halides in our tests, it missed measured formation enthalpies by 0.06 eV per atom and volumes by 1.6% on average. Its competing phases and elements may have used any of our builds. Put on one zero, their energies agreed within 0.13 meV per atom in nine of ten, but about one magnetic run in fifty ended in another state."}, "notes": ["A learned potential took the relaxation's first steps, and DFT finished it. No distortion of lower symmetry was looked for, except any that an order of spins or orbitals brings, so the crystal may be unstable against one.", "The values with spin–orbit coupling rest on a further run, with no atom moved. All the others leave it out. In our tests on six compounds, our DFT code and VASP differed by 0.01 eV per atom on average in the coupling's effect on the formation energy.", "The hull is built from a list of measured and predicted phases of these elements, in the same method. Most of those were relaxed by a learned potential and then loosely by DFT, which in a few left the potential's cell as it was.", "In our tests the cohesive energies of 22 transition metals missed by 0.4 eV per atom on average, and a compound carries its elements' errors in proportion.", "The states at the Fermi level are averaged over about 0.1 eV.", "The formation energy is relative to fcc Sr (ferromagnetic in r²SCAN, unlike the real metal; the moments lower that metal by about 8 meV per Sr atom), fcc Ir and black As (not its usual form)."], "values": {"formation_energy_eV_per_atom": -0.696, "energy_above_hull_meV_per_atom": 29, "cohesive_energy_eV_per_atom": 5.05, "band_gap_eV": 0.0, "states_at_fermi_level_per_eV_per_atom": 0.41, "unenhanced_sommerfeld_coefficient_mJ_per_K2_per_mol_of_atoms": 0.97, "density_g_per_cm3": 10.22, "volume_Å3_per_atom": 20.2, "magnetic_order": "none", "formation_energy_with_spin_orbit_eV_per_atom": -0.673, "band_gap_with_spin_orbit_eV": 0.0, "states_at_fermi_level_with_spin_orbit_per_eV_per_atom": 0.43, "dimensions_of_bonding": 3, "is_polar": false, "nearest_neighbours_Å": {"Ir–As": 2.46, "Sr–As": 3.32}, "neighbours": {"Sr": "8 As at 3.32 Å [SrAs₈ cube]", "Ir": "4 As at 2.46 Å and 4 Ir at 2.87 Å [IrAs₄ tetrahedron]", "As": "4 Ir at 2.46 Å and 4 Sr at 3.32 Å"}, "shortest_distances_of_other_pairs_Å": {"Sr–Ir": 3.68}, "lowest_mixture_of_other_formulas": [{"formula": "SrIrAs", "space_group": "P2_13", "share_of_atoms": 0.6, "formation_energy_eV_per_atom": -0.902, "structure_is_by_analogy": true}, {"formula": "IrAs2", "space_group": "P2_1/c", "share_of_atoms": 0.3, "formation_energy_eV_per_atom": -0.555, "structure_is_from": "the Materials Project"}, {"formula": "Ir", "share_of_atoms": 0.1}], "energy_above_that_mixture_meV_per_atom": 12}, "structure": {"cell": {"a": 4.056, "c": 12.282}, "sites": [["Sr", "2a", 0, 0, 0], ["Ir", "4d", 0, 0.5, 0.25], ["As", "4e", 0, 0, 0.3634]], "relaxed_in": "r²SCAN", "before_relaxation": {"source": "a calculated one from the Materials Cloud three-dimensional crystals database, as copied in the data set Massive Atomic Diversity", "space_group": "I4/mmm", "cell": {"a": 4.041, "c": 12.021}, "sites": [["Sr", "2a", 0, 0, 0], ["Ir", "4d", 0, 0.5, 0.25], ["As", "4e", 0, 0, 0.3671]]}}, "notes_on_the_results": {"notes": ["Through its 8 As, Sr shares faces with 4 Sr, edges with 4 Sr and 8 Ir, and corners with 16 Ir. Through its 4 As, Ir shares edges with 4 Sr and 4 Ir, and corners with 8 Sr and 4 Ir (Ir–As–Ir 111°).", "The crystal lies 29 meV per atom above another structure of this formula, one built by analogy with a form of SrIr₂P₂, in space group P3_221. That structure has a formation energy of −0.725 eV per atom and 20.7 Å³ per atom, and is listed with 15 atoms in its primitive cell. On its own mesh of k-points, that structure's gap is 0.3 eV in r²SCAN (a full calculation, which looks between those k-points, may find it up to 1 eV narrower, or closed).", "The relaxed crystal is itself among the listed phases, one built by analogy with a form of SrRh₂As₂.", "No lower state came from starting with parallel spins."]}, "run_times": {"relaxation_and_ground_state": ["Our DFT code, r²SCAN single point, 5 runs (5 atoms): from 7 s (288 k-points, spin-polarised, light settings) to 10 s (864 k-points) on 4 vCPUs (AMD EPYC), summing to 41 s.", "Our DFT code, r²SCAN relaxation (5 atoms, 400 k-points, 5 steps): 11 s on 4 vCPUs (AMD EPYC).", "Our DFT code, r²SCAN single point with band energies (5 atoms, 512 k-points, bands at 187 k-points): 15 s on 4 vCPUs (AMD EPYC).", "Our DFT code, r²SCAN single point with density of states (5 atoms, 243 k-points, 1,944-point k-mesh for the density of states): 13 s on 4 vCPUs (AMD EPYC).", "Our DFT code, r²SCAN+SOC single point with density of states (5 atoms, 243 k-points, 1,944-point k-mesh for the density of states): 12 s on 16 vCPUs (AMD EPYC).", "Together these used 8.5 vCPU-minutes."]}}